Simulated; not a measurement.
{"material": "amorphous SiO₂/largely crystalline HfO₂ with an oxide layer of 50% Sm and 50% Te", "family": "dipole layers between amorphous silica and largely crystalline hafnia", "design": {"dopant": "Sm", "codopant": "Te", "share": 50}, "added_cations_1e14_per_cm2": {"Sm": 3.63, "Te": 3.63}, "method": "Learned potentials made this structure. NEP89 quenched the two films, and PET-MAD relaxed them, and then, with every mass set to 25 u, melted the middle of the stack at 5000 K, held it at 3200 K for 4.5 ps, cooled it to 1400 K in 9 ps and then to 100 K, and relaxed it. r²SCAN in our DFT code at 500 eV (PAW, Γ point, dipole correction) then relaxed it for up to 12 steps, towards 0.12 eV/Å. Atoms tagged 0 stayed where the potentials put them, and those tagged 2 moved as one body. The undoped stacks' and crystalline oxides' values were calculated beforehand in our DFT code, with the same PAW files. A threshold shift is the vacuum step of a blank, which is the same stack with a layer of HfO₂, less this stack's. The learned potential is poor for open 4f shells, so it melted Y in place of Sm, and only the DFT relaxation tells the two apart. There Sm is trivalent, with its 4f electrons held in the core, so their levels are left out of the gap.", "check_against_measurements": "This method missed its check: for six elements, differences between mean shifts were 0.32 V off, where 0.25 was allowed and predicting no change gives 0.44. That supports a large change's direction, and not its size. The other quantities are unchecked. No measured shift was compared for Sm. No measured shift was compared for Te.", "limits": "There is no silicon channel, gate metal or fixed charge, and the layer was put at the interface by hand. The potentials have no explicit long-range electrostatics. PET-MAD's energies favour large dipoles more than r²SCAN's do, so it probably exaggerates differences between layers. The slab's free faces can set its gap. The melt's height is fixed by an assumed volume for each oxide, which the added thickness mostly repeats.", "note": "This is one small glass. Its step scatters from glass to glass by 0.6 to 1.2 V, depending on the layer, so only the mean of many is a prediction. A state's shares are as our DFT code divides it among the atoms, and another division would give other shares.", "caution": "Some of these results are doubtful; see the notes after them.", "zero_of_the_shifts": "The blank only adds HfO₂ to HfO₂, which should shift nothing, yet its vacuum step lies 0.26 ± 0.05 V from that of the stack with no layer, for an unknown cause. So the zero of these shifts is unsure by about that much, and those from the blank were mostly more negative than the measured ones.", "threshold_shift_of_all_cells_V": {"mean": -0.492, "standard_error": 0.078, "cells": 128, "mean_from_the_stack_with_no_layer": -0.228}, "r2SCAN": {"vacuum_step_hafnia_less_silica_eV": -0.591, "slab_gap_eV": 3.003, "highest_filled_state_shares": {"O": 0.94, "Si": 0.0, "Hf": 0.06, "Sm": 0.0, "Te": 0.0}, "lowest_empty_state_shares": {"O": 0.45, "Si": 0.01, "Hf": 0.05, "Sm": 0.01, "Te": 0.48}, "threshold_shift_V": -0.827, "largest_force_left_eV_per_angstrom": 0.057, "dopants": {"Sm": {"effective_coordination_number": 5.35, "oxygen_bond_angstrom": 2.325, "share_of_its_oxygens_on_Si": 0.5, "share_of_its_oxygens_on_Hf": 0.55}, "Te": {"effective_coordination_number": 3.49, "oxygen_bond_angstrom": 1.958, "share_of_its_oxygens_on_Si": 0.62, "share_of_its_oxygens_on_Hf": 0.08}}, "Si_O_Si_bridges": 39, "oxygens_on_one_Si": 18, "O_O_bonds": 0}, "structure_from_the_learned_potentials": {"cell_angstrom": [10.5, 10.5, 30.0], "elements": "O O O O O O Si O O O O O Si Si O O Si O O Si O O Si Si O O O Si O Si Si O O O O O Si O O O Si O O Si Si Si O Si Si Si Si Si O O Si Si O O O O O Si O O Si O O O O O O O Hf O Hf Hf O Hf Hf Hf O Hf O O O O O O O Hf Hf O Hf Hf O O O O Hf O O O Hf O O O O Hf O O O O O Hf O O O Hf Hf Hf O Hf O O O Hf Hf O O O O O O O O O O Hf Hf O O O Hf O O Sm Te O O Sm Te O Te Sm O O O O O Te O O O Sm O O", "tags": "1101110100001111010000111111010101100110101000101111100111111001100000012111212122221221212121112122112121121112211121111222212211221222212111221111111111111111111111", "positions_angstrom": [[8.436, 3.923, 11.62], [0.824, 3.664, 13.49], [5.738, 10.232, 6.398], [2.166, 8.147, 11.939], [5.204, 10.018, 12.596], [4.362, 1.249, 10.706], [6.43, 6.566, 7.626], [7.981, 9.792, 12.226], [1.25, 0.537, 7.511], [0.655, 1.933, 5.39], [3.642, 8.702, 6.836], [6.142, 5.999, 9.148], [7.641, 4.713, 12.783], [4.746, 6.17, 9.934], [10.072, 1.279, 9.139], [2.544, 0.844, 12.79], [0.728, 7.141, 8.027], [2.215, 1.91, 9.555], [9.621, 7.134, 5.48], [8.644, 1.46, 8.365], [10.139, 5.967, 7.784], [3.02, 0.403, 5.718], [7.799, 7.284, 14.021], [9.532, 10.34, 12.192], [4.786, 2.169, 16.068], [6.922, 1.921, 12.125], [6.927, 0.312, 14.554], [10.071, 9.129, 14.917], [0.461, 9.756, 5.285], [4.041, 0.68, 16.321], [0.999, 1.764, 8.547], [6.648, 8.362, 13.885], [2.16, 6.698, 7.374], [1.0, 7.578, 9.596], [4.06, 4.746, 10.142], [4.944, 6.432, 6.911], [1.363, 0.512, 5.894], [7.874, 2.274, 9.594], [10.139, 10.218, 13.697], [7.773, 0.113, 8.139], [3.277, 0.67, 9.658], [8.379, 9.39, 5.968], [7.206, 6.453, 15.331], [7.14, 9.61, 7.025], [4.124, 10.233, 6.775], [3.674, 7.267, 7.546], [3.945, 0.008, 14.84], [10.28, 2.947, 6.375], [1.81, 7.982, 16.538], [6.705, 9.856, 13.254], [1.358, 8.779, 10.647], [8.189, 2.33, 11.213], [9.277, 7.81, 14.317], [0.056, 8.493, 7.431], [9.87, 8.713, 5.978], [4.071, 0.434, 13.293], [10.488, 9.473, 11.19], [9.305, 9.678, 16.197], [6.075, 4.328, 12.981], [1.312, 6.357, 16.738], [9.437, 1.399, 11.725], [9.252, 5.818, 6.428], [8.962, 2.128, 6.913], [4.852, 6.878, 11.425], [7.692, 4.944, 15.736], [9.746, 4.379, 5.784], [3.961, 7.389, 9.142], [6.796, 8.162, 7.689], [7.65, 5.815, 6.833], [4.055, 0.388, 8.269], [0.745, 3.134, 7.691], [2.408, 9.862, 10.05], [5.187, 6.629, 23.185], [3.129, 3.562, 12.181], [5.308, 0.311, 19.358], [8.593, 5.595, 19.395], [5.186, 2.745, 24.658], [7.084, 8.42, 20.538], [3.436, 4.041, 24.288], [1.625, 0.079, 18.657], [1.687, 2.746, 24.661], [6.938, 9.292, 24.286], [10.437, 0.262, 22.9], [6.936, 2.791, 22.704], [5.258, 9.376, 20.816], [5.189, 7.997, 24.656], [5.186, 10.438, 24.71], [4.991, 4.173, 20.583], [3.435, 2.79, 22.703], [5.254, 5.856, 19.484], [3.437, 9.292, 24.286], [6.944, 9.705, 18.902], [6.934, 4.041, 24.288], [10.42, 2.776, 20.527], [8.629, 4.198, 20.839], [10.093, 4.108, 18.901], [3.437, 0.263, 22.896], [1.695, 6.932, 21.053], [8.685, 6.628, 23.186], [10.44, 8.042, 22.7], [3.442, 10.055, 19.294], [8.691, 1.727, 20.986], [10.437, 9.289, 24.287], [1.662, 1.626, 20.969], [3.438, 5.514, 22.899], [10.202, 6.824, 19.107], [5.254, 1.605, 21.058], [1.686, 6.627, 23.184], [0.089, 1.592, 18.63], [2.568, 0.723, 16.966], [6.265, 4.236, 16.011], [8.687, 7.996, 24.657], [8.686, 10.438, 24.715], [7.016, 2.939, 20.587], [3.99, 7.222, 13.894], [0.783, 3.618, 16.215], [10.438, 2.789, 22.706], [9.762, 2.952, 17.292], [10.357, 8.157, 20.65], [3.389, 2.873, 20.61], [2.786, 4.946, 14.9], [5.188, 1.378, 23.185], [3.438, 8.041, 22.701], [1.686, 5.187, 24.711], [5.186, 5.187, 24.713], [5.412, 3.229, 17.733], [1.686, 1.378, 23.188], [8.688, 2.747, 24.661], [1.836, 4.059, 20.25], [6.956, 6.925, 19.065], [8.683, 5.187, 24.714], [6.935, 5.514, 22.898], [1.396, 9.409, 20.385], [6.94, 8.042, 22.7], [1.686, 7.996, 24.655], [6.939, 0.266, 22.898], [1.688, 10.437, 24.713], [3.358, 8.411, 20.617], [10.436, 4.041, 24.29], [4.387, 4.988, 17.761], [5.211, 6.928, 21.139], [8.591, 6.818, 21.076], [8.689, 1.379, 23.189], [10.434, 5.514, 22.9], [3.988, 2.222, 18.792], [6.575, 2.45, 14.471], [2.428, 2.679, 13.731], [1.25, 8.844, 17.784], [8.187, 2.111, 16.41], [1.644, 5.826, 19.053], [0.911, 5.138, 15.096], [8.837, 9.352, 20.652], [3.209, 6.586, 12.381], [7.496, 0.054, 16.914], [1.068, 8.538, 15.193], [3.396, 7.852, 16.451], [4.724, 1.981, 13.292], [3.552, 7.02, 19.187], [7.917, 6.297, 12.738], [4.901, 3.034, 11.405], [6.852, 4.381, 18.92], [6.641, 1.893, 18.795], [8.796, 4.871, 16.877], [4.481, 6.21, 15.763], [8.234, 4.233, 14.311], [5.197, 10.479, 17.212]]}, "structure_after_r2SCAN": {"cell_angstrom": [10.5, 10.5, 30.0], "elements": "O O O O O O Si O O O O O Si Si O O Si O O Si O O Si Si O O O Si O Si Si O O O O O Si O O O Si O O Si Si Si O Si Si Si Si Si O O Si Si O O O O O Si O O Si O O O O O O O Hf O Hf Hf O Hf Hf Hf O Hf O O O O O O O Hf Hf O Hf Hf O O O O Hf O O O Hf O O O O Hf O O O O O Hf O O O Hf Hf Hf O Hf O O O Hf Hf O O O O O O O O O O Hf Hf O O O Hf O O Sm Te O O Sm Te O Te Sm O O O O O Te O O O Sm O O", "tags": "1101110100001111010000111111010101100110101000101111100111111001100000012111212122221221212121112122112121121112211121111222212211221222212111221111111111111111111111", "positions_angstrom": [[8.414, 3.545, 11.839], [0.704, 3.107, 13.611], [5.738, 10.232, 6.398], [2.216, 7.966, 11.905], [5.147, 9.601, 12.652], [4.301, 0.918, 10.794], [6.43, 6.566, 7.626], [7.899, 9.367, 12.284], [1.25, 0.537, 7.511], [0.655, 1.933, 5.39], [3.642, 8.702, 6.836], [6.142, 5.999, 9.148], [7.614, 4.314, 13.0], [4.746, 6.188, 9.955], [10.071, 1.291, 9.144], [2.501, 0.453, 12.86], [0.728, 7.141, 8.027], [2.218, 1.83, 9.567], [9.621, 7.134, 5.48], [8.644, 1.46, 8.365], [10.139, 5.967, 7.784], [3.02, 0.403, 5.718], [7.742, 6.897, 14.18], [9.422, 9.994, 12.244], [4.713, 1.701, 16.221], [6.732, 1.585, 11.933], [6.906, -0.16, 14.602], [10.024, 8.831, 14.98], [0.461, 9.756, 5.285], [3.955, 0.197, 16.423], [0.999, 1.764, 8.547], [6.532, 7.896, 13.958], [2.16, 6.698, 7.374], [0.97, 7.468, 9.601], [3.916, 4.874, 10.245], [4.944, 6.432, 6.911], [1.363, 0.512, 5.894], [7.863, 2.237, 9.595], [10.029, 9.917, 13.752], [7.773, 0.113, 8.139], [3.221, 0.536, 9.657], [8.379, 9.39, 5.968], [7.195, 6.083, 15.516], [7.14, 9.61, 7.025], [4.124, 10.233, 6.775], [3.674, 7.267, 7.546], [3.918, -0.392, 14.903], [10.28, 2.947, 6.375], [1.714, 7.588, 16.531], [6.628, 9.383, 13.321], [1.352, 8.625, 10.682], [8.108, 2.058, 11.207], [9.182, 7.52, 14.435], [0.056, 8.493, 7.431], [9.87, 8.713, 5.978], [4.012, 0.01, 13.349], [10.447, 9.231, 11.246], [9.347, 9.392, 16.3], [6.061, 3.868, 13.155], [1.217, 5.96, 16.671], [9.247, 1.033, 11.736], [9.252, 5.818, 6.428], [8.962, 2.128, 6.913], [4.833, 6.881, 11.46], [7.609, 4.564, 15.961], [9.746, 4.379, 5.784], [3.961, 7.389, 9.142], [6.796, 8.162, 7.689], [7.65, 5.815, 6.833], [4.055, 0.388, 8.269], [0.745, 3.134, 7.691], [2.302, 9.754, 9.998], [5.033, 6.106, 23.327], [3.106, 3.174, 12.338], [5.138, -0.21, 19.513], [8.441, 5.084, 19.522], [5.032, 2.222, 24.801], [6.91, 7.887, 20.705], [3.282, 3.518, 24.431], [1.494, -0.432, 18.719], [1.533, 2.223, 24.803], [6.784, 8.769, 24.428], [10.283, -0.261, 23.042], [6.782, 2.268, 22.846], [5.072, 8.857, 20.973], [5.035, 7.474, 24.798], [5.032, 9.914, 24.853], [4.803, 3.657, 20.664], [3.28, 2.267, 22.846], [5.095, 5.37, 19.61], [3.283, 8.768, 24.428], [6.778, 9.181, 19.097], [6.78, 3.518, 24.43], [10.287, 2.252, 20.673], [8.477, 3.68, 20.97], [9.97, 3.6, 19.063], [3.283, -0.26, 23.039], [1.549, 6.436, 21.175], [8.53, 6.104, 23.328], [10.286, 7.519, 22.842], [3.277, 9.551, 19.421], [8.545, 1.207, 21.11], [10.283, 8.766, 24.43], [1.507, 1.105, 21.124], [3.284, 4.991, 23.041], [10.034, 6.332, 19.211], [5.103, 1.089, 21.197], [1.532, 6.104, 23.326], [-0.028, 1.098, 18.73], [2.465, 0.226, 17.032], [6.176, 3.862, 16.227], [8.533, 7.473, 24.799], [8.532, 9.915, 24.858], [6.886, 2.412, 20.734], [3.84, 6.669, 13.865], [0.669, 3.249, 16.356], [10.283, 2.266, 22.848], [9.692, 2.499, 17.436], [10.189, 7.635, 20.787], [3.234, 2.345, 20.758], [2.654, 4.415, 14.96], [5.034, 0.855, 23.328], [3.284, 7.518, 22.844], [1.532, 4.664, 24.854], [5.032, 4.664, 24.855], [5.235, 2.756, 17.929], [1.532, 0.854, 23.33], [8.534, 2.224, 24.803], [1.69, 3.531, 20.39], [6.802, 6.417, 19.19], [8.529, 4.664, 24.857], [6.781, 4.99, 23.041], [1.203, 8.894, 20.433], [6.786, 7.519, 22.843], [1.532, 7.473, 24.797], [6.785, -0.258, 23.04], [1.533, 9.914, 24.856], [3.166, 7.923, 20.758], [10.282, 3.518, 24.432], [4.157, 4.478, 17.919], [5.084, 6.388, 21.28], [8.438, 6.29, 21.21], [8.534, 0.856, 23.331], [10.28, 4.991, 23.043], [3.825, 1.685, 18.928], [6.539, 2.013, 14.706], [2.365, 2.266, 13.835], [1.13, 8.348, 17.825], [8.084, 1.714, 16.579], [1.532, 5.315, 19.084], [0.804, 4.681, 15.135], [8.664, 8.821, 20.828], [3.16, 6.28, 12.211], [7.436, -0.413, 17.154], [1.018, 8.215, 15.195], [3.3, 7.482, 16.484], [4.72, 1.553, 13.341], [3.443, 6.595, 19.303], [7.885, 5.887, 12.923], [4.921, 2.592, 11.593], [6.69, 3.876, 19.07], [6.487, 1.372, 18.93], [8.694, 4.459, 17.111], [4.373, 5.761, 15.801], [8.186, 3.86, 14.538], [5.069, 9.968, 17.335]]}, "notes_on_the_results": {"known_limit": "Where our DFT code holds a lanthanide's 4f shell in the core, it uses pslibrary's PAW files with an added f projector. That projector was set by agreement with VASP, so a repeat in VASP isn't wholly independent. "}, "run_times": ["melt and quench of 2 cells with the learned potential PET-MAD, 64 runs (166 atoms): 2,149 to 7,914 s each on 4 vCPUs (AMD EPYC, Intel Xeon).", "r²SCAN relaxation in our DFT code, 128 runs (166 atoms): 129 to 959 s each on 16 vCPUs (AMD EPYC, Intel Xeon).", "HSE06 single point in our DFT code, 4 runs (166 atoms): 522 to 1,186 s each on 16 vCPUs (AMD EPYC, Intel Xeon)."]}